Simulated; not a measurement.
{"formula": "TaCoRuRh", "space_group": "Pmmm", "property": "magnetic moments under pressure", "method": {"name": "r²SCAN, from cells of slightly less and more volume with the shape and atoms relaxed, at 0 K", "program": "dft", "known_error": "In our tests of r²SCAN on three strongly magnetic metals, the net moment's fall with pressure was within 12% of the measured one in two of them, but three times too small in YFe₂, and in 29 crystals whose d ln m/d ln V was 1 or more, another meta-GGA found no magnetic order in half, and typically differed by a factor of two in the rest."}, "notes": ["The values leave out spin–orbit coupling.", "The remaining notes are on the crystal's structure and ground state.", "r²SCAN puts the magnetic metals Cr, Fe and Co too low in energy beside many of their compounds, so one that has been made can seem unstable, most of all where that element is among its competing phases.", "r²SCAN can give a metal moments that are too large, or that the real one lacks, and can choose the wrong order."], "structure": {"cell": {"a": 3.662, "b": 3.912, "c": 3.867}, "sites": [["Ta", "1a", 0, 0, 0], ["Co", "1g", 0, 0.5, 0.5], ["Ru", "1f", 0.5, 0.5, 0], ["Rh", "1d", 0.5, 0, 0.5]], "relaxed_in": "r²SCAN", "starting_structure": "a calculated one from the Alexandria database"}, "values": {"log_moment_slope_with_log_volume": 2.42, "hydrostatic_bulk_modulus_GPa": 247}, "ground_state": {"method": "r²SCAN", "program": "dft", "energy_above_hull_meV_per_atom": 61, "magnetic_order": "antiferromagnetic"}, "notes_on_the_results": {"notes": ["With 2% less and more volume (steps of 0.02 in ln V), and the shape and atoms relaxed, in the same magnetic order, the pressure changes by +5.17 and −4.70 GPa, which is a bulk modulus of 247 GPa. Each 1% of volume changes a by 0.14%, b by 0.49% and c by 0.37%.", "The integral of the spin density's size, which is 0.52 μB per atom, changes by −4.89% when squeezed and by +4.79% when stretched, so d ln m/d ln V is 2.42."]}, "run_times": {"this_property": ["r²SCAN relaxation in a fixed cell, 6 runs (8 atoms, 800 k-points, spin-polarised, 1 step): 12 to 31 s each on 16 vCPUs, summing to 2.0 min."]}}